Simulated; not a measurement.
{"formula": "ScNi5P", "space_group": "P4/mmm", "property": "plasma frequency and Fermi velocity", "method": {"name": "r²SCAN", "program": "The DFT code and BoltzTraP2 26.3.1", "known_error": "In our tests on 28 metals, its plasma frequencies missed the measured ones by 13% in the median and were mostly too high, most of all in the magnets Fe and FeSn, at 1.7 and 2.6 times the measured."}, "notes": ["BoltzTraP2 interpolated the bands from 220 irreducible k-points. The sums over the Fermi surface are at 300 K, without spin–orbit coupling. The plasma frequency is Drude's, unscreened. All electrons are taken to have one mean free path λ, which isn't calculated. Correlations that make electrons heavier are left out."], "structure": {"cell": {"a": 3.637, "c": 6.374}, "sites": [["Sc", "1a", 0, 0, 0], ["Ni", "1c", 0.5, 0.5, 0], ["Ni", "4i", 0, 0.5, 0.2978], ["P", "1d", 0.5, 0.5, 0.5]], "relaxed_in": "r²SCAN", "starting_structure": "a calculated one from the Alexandria database"}, "values": {"plasma_frequency_eV": 2.84, "rms_fermi_velocity_1e5_m_per_s": 3.57, "resistivity_times_mean_free_path_1e-16_ohm_m2": 25.9, "lowest_plasma_frequency_eV": 2.68, "highest_plasma_frequency_eV": 3.13, "resistivity_times_mean_free_path_along_best_axis_1e-16_ohm_m2": 21.4, "resistivity_times_mean_free_path_along_worst_axis_1e-16_ohm_m2": 29.1}, "ground_state": {"method": "r²SCAN", "program": "dft", "energy_above_hull_meV_per_atom": 65, "magnetic_order": "none"}, "notes_on_the_results": {"notes": ["The plasma frequency is 2.68 eV in the ab plane and 3.13 along c, with a root mean square of 2.84. On their own k-mesh, these sums have 0.29 states per eV and atom at the Fermi level.", "The resistivity times λ is 29.1 × 10⁻¹⁶ Ω m² in the ab plane and 21.4 along c, with a harmonic mean of 25.9."]}, "run_times": {"this_property": ["r²SCAN single point with band energies, 3 runs (7 atoms, 512 k-points): from 11 s (bands at 90 k-points) to 24 s (bands at 320 k-points) on 4 vCPUs (AMD EPYC), summing to 51 s.", "BoltzTraP2, band interpolation and Boltzmann transport, 2 runs (7 atoms, 5 bands): 4 s (90 irreducible k-points) and 4 s (220 irreducible k-points) on 4 vCPUs (Intel Xeon).", "Together these used 3.9 vCPU-minutes."]}}